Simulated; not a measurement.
{"formula": "La2Mg2Ni15", "space_group": "R-3m", "property": "electric field gradients and quadrupole couplings", "method": {"name": "r²SCAN", "program": "our DFT code", "known_error": "In our tests on 74 crystals, none a known magnet or with a U, 83 quadrupole couplings lay typically 10% from the measured ones, but small ones can be far off, and in four salts with nearly degenerate d orbitals Fe's Mössbauer splittings were mostly 1.6 to 3 times too large."}, "notes": ["The gradients are for atoms at rest. Vzz is the tensor's principal value of largest size. A coupling is the size of eQVzz/h, for the isotope's tabulated quadrupole moment Q (Stone, IAEA, INDC(NDS)-0833, 2021). A site's number counts its element's sites in the structure's order.", "The gradients are those of the magnetic state, whose order, uneven filling of the orbitals or slight distortion can give a site a gradient or an asymmetry that the structure's symmetry forbids. Where it makes a site's atoms differ, the largest is given. An NQR line leaves out the hyperfine field of that order, which would split it.", "The remaining notes are on the crystal's structure and ground state.", "r²SCAN can give a metal moments that are too large, or that the real one lacks, and can choose the wrong order."], "caution": "Some of these results are doubtful; see the notes after them.", "structure": {"cell": {"a": 8.426, "c": 12.297}, "sites": [["La", "6c", 0, 0, 0.3514], ["Mg", "6c", 0, 0, 0.1022], ["Ni", "9d", 0.5, 0, 0.5], ["Ni", "18f", 0.2957, 0, 0], ["Ni", "18h", 0.1656, 0.8344, 0.176]], "relaxed_in": "r²SCAN", "starting_structure": "a calculated one from the Alexandria database"}, "values": {"sites": {"La": {"Vzz_1e21_V_per_m2": 11.6, "asymmetry": 0.0, "Vzz_axis": "along c (towards a neighbouring Mg)", "isotope": "139La", "quadrupole_coupling_size_MHz": 57.9, "highest_NQR_line_MHz": 12.4}, "Mg": {"Vzz_1e21_V_per_m2": 2.21, "asymmetry": 0.0, "isotope": "25Mg", "quadrupole_coupling_size_MHz": 10.6, "highest_NQR_line_MHz": 3.18}, "Ni1": {"Vzz_1e21_V_per_m2": 1.59, "asymmetry": 0.31, "isotope": "61Ni", "quadrupole_coupling_size_MHz": 6.23, "highest_NQR_line_MHz": 3.17}, "Ni2": {"Vzz_1e21_V_per_m2": -1.5, "asymmetry": 0.64, "isotope": "61Ni", "quadrupole_coupling_size_MHz": 5.89, "highest_NQR_line_MHz": 3.14}, "Ni3": {"Vzz_1e21_V_per_m2": -3.02, "asymmetry": 0.61, "isotope": "61Ni", "quadrupole_coupling_size_MHz": 11.8, "highest_NQR_line_MHz": 6.26}}}, "ground_state": {"method": "r²SCAN", "program": "our DFT code", "energy_above_hull_meV_per_atom": 53, "magnetic_order": "ferromagnetic"}, "notes_on_the_results": {"notes": ["The gradient at Ni1, Ni2 and Ni3 is less sure than the known error says. In our repeats of gradients over 0.3 × 10²¹ V/m² that passed our other checks, our DFT code's and VASP's sizes differed by over a quarter at 17 of 48 sites of Ni and 12 of 44 of Ir, against 4% of all others.", "At Mg, Ni1, Ni2 and Ni3, a coarser mesh of k-points may change the gradient by up to a quarter, or by 0.04 × 10²¹ V/m² where it is small."]}, "run_times": {"this_property": ["Our DFT code, r²SCAN single point with electric field gradients, 2 runs (19 atoms, spin-polarised): 84 s (400 k-points) and 3.0 min (864 k-points) on 16 vCPUs (Intel Xeon)."]}}